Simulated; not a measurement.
{"formula": "IrO(PO4)", "space_group": "C2/c", "property": "a calculation that gave no result", "of": {"calculation": "the phonons' Boltzmann equation", "settings": {"functional": "r2SCAN", "temperature": 300, "grain": 100}}, "method": {"name": "the phonons' Boltzmann equation, for the crystal as relaxed in r²SCAN", "program": "dft"}, "notes": ["The remaining notes are on the crystal's structure and ground state.", "Without a U, r²SCAN can turn an insulating oxide or halide with moments into a metal.", "The magnetic orders were compared without spin–orbit coupling, which is strong on Ir, and can change which is lowest.", "r²SCAN can give a metal moments that are too large, or that the real one lacks, and can choose the wrong order."], "caution": "The crystal's structure or ground state is in some doubt; see the notes after the results.", "structure": {"cell": {"a": 6.583, "b": 8.065, "c": 7.004, "beta": 115.72}, "sites": [["Ir", "4a", 0, 0, 0], ["P", "4e", 0, 0.3251, 0.25], ["O", "4e", 0, 0.9208, 0.25], ["O", "8f", 0.1084, 0.2187, 0.1364], ["O", "8f", 0.1818, 0.437, 0.4115]], "relaxed_in": "r²SCAN", "starting_structure": "a calculated one from the Alexandria database"}, "ground_state": {"method": "r²SCAN", "program": "dft", "energy_above_hull_meV_per_atom": 7, "magnetic_order": "ferromagnetic"}, "notes_on_the_results": {"notes": ["The conductivity isn't settled, since in 2 of the first 2 pairs of displaced supercells the electrons settled with other magnetic moments than the crystal's at rest. The supercells have other k-points and another smearing than the ground state, which can change a metal's moments too.", "The remaining notes are on the crystal's structure and ground state.", "By the formula's charges, its Ir has four 5d electrons, and in an octahedron spin–orbit coupling usually leaves such an ion with no moment (J = 0). So the real crystal may well have no moments on Ir, and no order of them. In our tests K₂OsBr₆ and Ba₂YIrO₆ kept their moments even with the coupling, though both are really non-magnetic (Warzanowski et al., doi:10.1103/PhysRevB.108.125120, 2023; and Hammerath et al., arXiv:1707.06027, 2017)."]}, "run_times": {"this_calculation": ["Drawing of randomly displaced supercells: 3 s on 4 vCPUs (AMD EPYC).", "r²SCAN single point, 4 runs (spin-polarised): from 35 s (42 atoms, 32 k-points) to 3.2 min (70 atoms, 36 k-points) on 16 vCPUs (AMD EPYC), summing to 7.1 min.", "Together these used 1.9 vCPU-hours."]}}